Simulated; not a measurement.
{"formula": "CdGa2Te2Se2", "space_group": "C2", "property": "electric field gradients and quadrupole couplings", "method": {"name": "r²SCAN+rVV10", "program": "dft", "known_error": "In our tests on 74 crystals, 83 quadrupole couplings of various elements lay typically 10% from the measured ones, and within 25% four times in five, though small ones can be far off."}, "notes": ["The gradients are for atoms at rest. Vzz is the tensor's principal value of largest size. A coupling is the size of eQVzz/h, for the isotope's tabulated quadrupole moment Q (Stone, IAEA, INDC(NDS)-0833, 2021). A site's number counts its element's sites in the structure's order.", "Spin–orbit coupling is left out, which can move the gradients at and beside Te. In our tests it moved some heavy elements' by next to nothing, and Bi's in Bi₂Se₃ by over half.", "The remaining notes are on the crystal's structure and ground state.", "The gap in r²SCAN+rVV10 is typically 20 to 30% too narrow, by our tests.", "With spin–orbit coupling a gap in r²SCAN+rVV10 is usually too narrow, so it needn't be nearer the real one than the gap without."], "structure": {"cell": {"a": 8.337, "b": 11.155, "c": 5.944, "beta": 133.25}, "sites": [["Cd", "2a", 0, 0, 0], ["Ga", "2a", 0, 0.5013, 0], ["Ga", "2b", 0, 0.2643, 0.5], ["Te", "4c", 0.217, 0.6464, 0.4739], ["Se", "4c", 0.228, 0.3689, 0.9931]], "relaxed_in": "r²SCAN+rVV10", "starting_structure": "a calculated one, made by putting other elements into a structure from the Materials Project or the Crystallography Open Database and relaxing it with the learned potential PET-OMat"}, "values": {"sites": {"Cd": {"Vzz_1e21_V_per_m2": -2.97, "asymmetry": 0.6}, "Ga1": {"Vzz_1e21_V_per_m2": 0.96, "asymmetry": 0.27, "Vzz_axis": "at 50° to its shortest bond (to Se)", "isotope": "69Ga", "quadrupole_coupling_size_MHz": 3.95, "highest_NQR_line_MHz": 2.0}, "Ga2": {"Vzz_1e21_V_per_m2": 1.49, "asymmetry": 0.44, "Vzz_axis": "along b", "isotope": "69Ga", "quadrupole_coupling_size_MHz": 6.17, "highest_NQR_line_MHz": 3.19}, "Te": {"Vzz_1e21_V_per_m2": -25.8, "asymmetry": 0.72}, "Se": {"Vzz_1e21_V_per_m2": -19.0, "asymmetry": 0.62}}}, "ground_state": {"method": "r²SCAN+rVV10", "program": "dft", "energy_above_hull_meV_per_atom": 12, "magnetic_order": "none"}, "notes_on_the_results": {"notes": ["By Löwdin's projections, Ga1's p orbital along the axis of Vzz holds 0.60 electrons, and the two across it 0.62 each on average; Ga2's p orbital along the axis of Vzz holds 0.62 electrons, and the two across it 0.62 each on average. These counts move charge from anions to cations, so they compare only between sites with like neighbours, and to about 0.03 electron. In our tests an imbalance of under 0.2 electron followed the gradient poorly."]}, "run_times": {"this_property": ["r²SCAN+rVV10 single point with electric field gradients (7 atoms, 200 k-points): 29 s on 4 vCPUs (AMD EPYC).", "r²SCAN+rVV10 single point (7 atoms, 200 k-points): 53 s on 4 vCPUs (Intel Xeon).", "Together these used 5.5 vCPU-minutes."]}}